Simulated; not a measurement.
{"material": "amorphous SiO₂/largely crystalline HfO₂ with an oxide layer of 50% Bi and 50% Ge", "family": "dipole layers between amorphous silica and largely crystalline hafnia", "design": {"dopant": "Ge", "codopant": "Bi", "share": 50}, "added_cations_1e14_per_cm2": {"Bi": 3.63, "Ge": 3.63}, "method": "Learned potentials made this structure. NEP89 quenched the two films, and PET-MAD relaxed them, and then, with every mass set to 25 u, melted the middle of the stack at 5000 K, held it at 3200 K for 4.5 ps, cooled it to 1400 K in 9 ps and then to 100 K, and relaxed it. r²SCAN at 500 eV (PAW, Γ point, dipole correction) then relaxed it for up to 12 steps, towards 0.12 eV/Å. Atoms tagged 0 stayed where the potentials put them, and those tagged 2 moved as one body. The undoped stacks' and crystalline oxides' values were calculated beforehand in the DFT code, with the same PAW files. A threshold shift is the vacuum step of a blank, which is the same stack with a layer of HfO₂, less this stack's.", "check_against_measurements": "This method missed its check: for six elements, differences between mean shifts were 0.32 V off, where 0.25 was allowed and predicting no change gives 0.44. That supports a large change's direction, and not its size. The other quantities are unchecked. No measured shift was compared for Bi. No measured shift was compared for Ge.", "limits": "There is no silicon channel, gate metal or fixed charge, and the layer was put at the interface by hand. The potentials have no explicit long-range electrostatics. PET-MAD's energies favour large dipoles more than r²SCAN's do, so it probably exaggerates differences between layers. The slab's free faces can set its gap. The melt's height is fixed by an assumed volume for each oxide, which the added thickness mostly repeats.", "note": "This is one small glass. Its step scatters from glass to glass by 0.6 to 1.2 V, depending on the layer, so only the mean of many is a prediction. A state's shares are as the DFT code divides it among the atoms, and another division would give other shares.", "zero_of_the_shifts": "The blank only adds HfO₂ to HfO₂, which should shift nothing, yet its vacuum step lies 0.26 ± 0.05 V from that of the stack with no layer, for an unknown cause. So the zero of these shifts is unsure by about that much, and those from the blank were mostly more negative than the measured ones.", "threshold_shift_of_all_cells_V": {"mean": -0.493, "standard_error": 0.067, "cells": 128, "mean_from_the_stack_with_no_layer": -0.228}, "r2SCAN": {"vacuum_step_hafnia_less_silica_eV": -0.737, "slab_gap_eV": 3.663, "highest_filled_state_shares": {"O": 0.95, "Si": 0.0, "Hf": 0.05, "Ge": 0.0, "Bi": 0.0}, "lowest_empty_state_shares": {"O": 0.45, "Si": 0.01, "Hf": 0.03, "Ge": 0.03, "Bi": 0.48}, "threshold_shift_V": -0.953, "largest_force_left_eV_per_angstrom": 0.074, "dopants": {"Bi": {"effective_coordination_number": 3.36, "oxygen_bond_angstrom": 2.16, "share_of_its_oxygens_on_Si": 0.45, "share_of_its_oxygens_on_Hf": 0.45}, "Ge": {"effective_coordination_number": 3.95, "oxygen_bond_angstrom": 1.745, "share_of_its_oxygens_on_Si": 0.29, "share_of_its_oxygens_on_Hf": 0.64}}, "Si_O_Si_bridges": 42, "oxygens_on_one_Si": 12, "O_O_bonds": 0}, "structure_from_the_learned_potentials": {"cell_angstrom": [10.5, 10.5, 29.0], "elements": "O O O O O O O O O Si O O Si Si O Si Si Si O O O O O O O Si O O O O O Si O O O O O O O O O O Si Si Si O Si O O O Si O O O Si Si O O Si Si Si O Si O Si Si O O Si O Si Si O Hf O O O O O O O Hf Hf O O O Hf Hf O Hf O O O Hf Hf O Hf O O O Hf O O O O O O Hf O O O O Hf O O Hf O Hf Hf O O O O Hf O Hf O O O O O Hf O Hf Hf O Hf Hf O Hf O Hf O O O Ge Bi O O Ge Ge O O Bi O O O O O O Bi O Ge Bi O O", "tags": "1001000100101011101011011101100011011110001100100000001011101111101100002221211212211121211222111111121212112122211111221221121112222212212221221111111111111111111111", "positions_angstrom": [[2.274, 8.086, 11.448], [7.977, 2.748, 6.679], [0.426, 9.484, 7.262], [4.312, 2.529, 16.075], [2.584, 2.646, 5.552], [4.185, 0.449, 6.013], [9.515, 9.741, 5.075], [1.768, 5.95, 9.737], [2.039, 4.202, 7.578], [7.746, 1.691, 7.875], [8.674, 0.125, 11.637], [6.371, 1.012, 7.418], [2.84, 1.768, 9.119], [0.568, 9.525, 5.635], [9.59, 3.516, 11.212], [5.402, 5.37, 9.403], [1.617, 6.609, 11.198], [9.56, 9.828, 8.049], [4.356, 2.361, 8.874], [1.297, 8.131, 5.138], [8.551, 6.144, 9.913], [4.779, 9.174, 10.483], [8.597, 4.931, 5.438], [8.359, 8.059, 11.647], [7.153, 2.232, 9.349], [2.798, 8.786, 12.845], [0.085, 3.268, 6.05], [10.459, 4.06, 13.694], [8.079, 3.054, 13.404], [8.351, 9.051, 7.294], [9.152, 0.88, 7.879], [5.559, 10.349, 6.671], [0.56, 1.251, 12.55], [0.059, 6.802, 11.491], [2.138, 6.81, 7.313], [1.79, 2.72, 9.891], [9.68, 9.379, 9.596], [5.286, 1.348, 11.058], [3.718, 10.11, 12.534], [9.245, 4.48, 8.022], [2.243, 1.184, 7.704], [7.773, 6.522, 7.389], [8.984, 6.585, 11.388], [4.235, 0.076, 11.057], [9.147, 3.828, 6.513], [1.614, 5.299, 5.255], [7.225, 3.518, 14.696], [8.038, 7.598, 5.052], [1.598, 0.23, 5.302], [6.657, 4.666, 8.649], [1.607, 3.85, 6.06], [4.051, 5.562, 8.572], [10.165, 6.702, 6.418], [6.602, 9.758, 5.531], [5.603, 2.539, 9.946], [1.216, 6.734, 5.978], [1.595, 9.302, 13.794], [4.956, 5.08, 16.504], [5.724, 8.623, 9.316], [2.69, 1.112, 6.135], [9.185, 4.015, 12.684], [2.984, 0.479, 10.116], [8.41, 9.372, 10.673], [5.806, 6.984, 9.585], [4.548, 3.988, 15.381], [8.066, 5.465, 8.569], [5.32, 4.104, 10.512], [7.148, 9.323, 9.673], [8.619, 6.443, 6.016], [5.19, 9.317, 7.903], [2.451, 5.576, 8.326], [8.099, 9.102, 5.682], [5.521, 3.95, 22.131], [4.051, 7.451, 23.518], [2.756, 2.204, 23.893], [4.962, 7.345, 18.581], [5.198, 9.2, 23.943], [7.07, 5.666, 20.202], [9.809, 4.305, 19.298], [8.051, 3.952, 21.94], [4.314, 0.854, 18.644], [6.638, 5.7, 22.421], [1.387, 2.204, 22.418], [6.921, 2.08, 20.382], [0.022, 2.649, 16.732], [7.457, 6.101, 17.86], [1.388, 9.202, 22.416], [0.956, 6.711, 16.937], [10.449, 2.2, 23.945], [2.75, 0.419, 19.814], [2.02, 7.562, 18.384], [2.756, 9.205, 23.89], [2.755, 5.706, 23.892], [4.051, 0.45, 23.52], [7.997, 3.719, 19.806], [1.898, 2.268, 20.22], [2.673, 4.146, 19.797], [4.185, 5.544, 20.054], [9.373, 10.055, 17.54], [4.276, 3.546, 18.69], [5.298, 9.386, 18.363], [2.801, 7.452, 21.933], [1.52, 9.269, 20.349], [5.196, 5.7, 23.943], [1.622, 0.137, 18.158], [8.006, 5.703, 23.897], [6.759, 3.684, 18.261], [5.441, 2.212, 17.7], [0.271, 3.953, 22.131], [6.74, 9.168, 20.184], [0.272, 7.453, 22.13], [10.45, 9.202, 23.943], [9.302, 7.452, 23.523], [6.738, 0.565, 18.013], [8.903, 1.9, 18.733], [5.486, 5.37, 18.446], [8.808, 7.523, 15.701], [0.368, 9.053, 18.706], [4.05, 3.95, 23.521], [8.051, 0.452, 21.939], [9.251, 9.268, 19.966], [8.007, 2.204, 23.898], [8.053, 7.451, 21.939], [7.968, 0.386, 19.727], [1.695, 5.797, 20.381], [6.638, 2.202, 22.423], [1.682, 4.716, 17.908], [7.35, 2.472, 15.944], [3.316, 4.497, 14.456], [2.801, 0.452, 21.934], [5.523, 0.452, 22.131], [9.304, 0.451, 23.522], [0.272, 0.452, 22.127], [1.386, 5.704, 22.417], [3.249, 7.342, 19.916], [5.198, 2.201, 23.948], [6.639, 9.202, 22.421], [8.894, 1.368, 16.666], [5.525, 7.451, 22.13], [9.301, 3.951, 23.525], [8.007, 9.204, 23.896], [8.03, 7.546, 19.537], [2.798, 3.952, 21.937], [10.448, 5.702, 23.946], [0.83, 8.687, 16.529], [0.087, 3.993, 17.801], [9.894, 10.046, 13.5], [2.222, 5.592, 12.31], [8.534, 5.503, 12.488], [8.301, 8.997, 16.527], [8.332, 5.968, 16.393], [8.03, 10.244, 15.379], [7.202, 8.541, 17.798], [2.356, 10.14, 16.13], [9.793, 7.317, 18.407], [5.699, 3.71, 14.265], [4.016, 9.254, 19.951], [9.942, 5.266, 16.664], [1.636, 6.392, 15.166], [4.133, 9.321, 16.761], [10.471, 1.777, 10.544], [7.72, 5.0, 15.133], [2.754, 6.062, 13.906], [1.128, 2.481, 14.264], [10.167, 1.078, 14.986], [3.628, 7.582, 13.635]]}, "structure_after_r2SCAN": {"cell_angstrom": [10.5, 10.5, 29.0], "elements": "O O O O O O O O O Si O O Si Si O Si Si Si O O O O O O O Si O O O O O Si O O O O O O O O O O Si Si Si O Si O O O Si O O O Si Si O O Si Si Si O Si O Si Si O O Si O Si Si O Hf O O O O O O O Hf Hf O O O Hf Hf O Hf O O O Hf Hf O Hf O O O Hf O O O O O O Hf O O O O Hf O O Hf O Hf Hf O O O O Hf O Hf O O O O O Hf O Hf Hf O Hf Hf O Hf O Hf O O O Ge Bi O O Ge Ge O O Bi O O O O O O Bi O Ge Bi O O", "tags": "1001000100101011101011011101100011011110001100100000001011101111101100002221211212211121211222111111121212112122211111221221121112222212212221221111111111111111111111", "positions_angstrom": [[2.288, 8.114, 11.435], [7.977, 2.748, 6.679], [0.426, 9.484, 7.262], [4.302, 2.668, 16.166], [2.584, 2.646, 5.552], [4.185, 0.449, 6.013], [9.515, 9.741, 5.075], [1.791, 5.943, 9.75], [2.039, 4.202, 7.578], [7.746, 1.691, 7.875], [8.695, 0.185, 11.605], [6.371, 1.012, 7.418], [2.836, 1.771, 9.12], [0.568, 9.525, 5.635], [9.636, 3.64, 11.293], [5.403, 5.381, 9.402], [1.619, 6.644, 11.193], [9.56, 9.828, 8.049], [4.35, 2.372, 8.873], [1.297, 8.131, 5.138], [8.523, 6.145, 9.924], [4.802, 9.196, 10.498], [8.597, 4.931, 5.438], [8.35, 8.112, 11.633], [7.15, 2.241, 9.346], [2.756, 8.843, 12.839], [0.085, 3.268, 6.05], [10.439, 4.171, 13.801], [8.056, 3.191, 13.45], [8.351, 9.051, 7.294], [9.152, 0.88, 7.879], [5.559, 10.349, 6.671], [0.526, 1.381, 12.601], [0.057, 6.873, 11.422], [2.138, 6.81, 7.313], [1.794, 2.728, 9.886], [9.686, 9.383, 9.591], [5.281, 1.37, 11.061], [3.708, 10.144, 12.534], [9.245, 4.48, 8.022], [2.243, 1.184, 7.704], [7.773, 6.522, 7.389], [8.984, 6.646, 11.378], [4.237, 0.093, 11.063], [9.147, 3.828, 6.513], [1.614, 5.299, 5.255], [7.209, 3.66, 14.746], [8.038, 7.598, 5.052], [1.598, 0.23, 5.302], [6.657, 4.666, 8.649], [1.607, 3.85, 6.06], [4.051, 5.562, 8.572], [10.165, 6.702, 6.418], [6.602, 9.758, 5.531], [5.596, 2.552, 9.945], [1.216, 6.734, 5.978], [1.53, 9.386, 13.738], [4.967, 5.205, 16.579], [5.733, 8.641, 9.323], [2.69, 1.112, 6.135], [9.196, 4.134, 12.757], [2.991, 0.482, 10.11], [8.417, 9.42, 10.665], [5.8, 6.999, 9.581], [4.533, 4.122, 15.46], [8.066, 5.465, 8.569], [5.319, 4.118, 10.509], [7.154, 9.36, 9.662], [8.619, 6.443, 6.016], [5.19, 9.317, 7.903], [2.451, 5.576, 8.326], [8.099, 9.102, 5.682], [5.576, 4.086, 22.188], [4.106, 7.586, 23.575], [2.81, 2.339, 23.95], [5.003, 7.488, 18.642], [5.252, 9.336, 24.001], [7.117, 5.801, 20.258], [9.863, 4.412, 19.342], [8.105, 4.088, 21.998], [4.383, 0.993, 18.727], [6.692, 5.836, 22.478], [1.441, 2.339, 22.475], [6.966, 2.222, 20.436], [0.03, 2.758, 16.768], [7.49, 6.238, 17.912], [1.443, 9.338, 22.473], [0.958, 6.841, 16.986], [10.504, 2.336, 24.002], [2.806, 0.556, 19.869], [2.052, 7.686, 18.42], [2.811, 9.341, 23.948], [2.809, 5.842, 23.949], [4.106, 0.586, 23.578], [8.046, 3.859, 19.862], [1.948, 2.396, 20.277], [2.711, 4.28, 19.857], [4.215, 5.693, 20.115], [9.439, 10.17, 17.543], [4.338, 3.686, 18.782], [5.349, 9.527, 18.421], [2.856, 7.588, 21.99], [1.565, 9.406, 20.394], [5.25, 5.835, 24.0], [1.697, 0.262, 18.188], [8.06, 5.839, 23.954], [6.812, 3.828, 18.323], [5.48, 2.361, 17.766], [0.326, 4.089, 22.188], [6.786, 9.312, 20.229], [0.327, 7.588, 22.188], [10.504, 9.338, 24.001], [9.356, 7.588, 23.58], [6.802, 0.715, 18.047], [8.953, 2.006, 18.794], [5.524, 5.514, 18.517], [8.861, 7.638, 15.764], [0.419, 9.192, 18.746], [4.104, 4.085, 23.578], [8.106, 0.588, 21.996], [9.302, 9.414, 19.997], [8.062, 2.34, 23.955], [8.107, 7.587, 21.996], [8.004, 0.528, 19.803], [1.729, 5.931, 20.428], [6.693, 2.338, 22.48], [1.726, 4.822, 17.944], [7.354, 2.62, 15.996], [3.277, 4.617, 14.558], [2.855, 0.588, 21.992], [5.578, 0.588, 22.188], [9.358, 0.586, 23.579], [0.327, 0.588, 22.184], [1.441, 5.839, 22.474], [3.279, 7.487, 19.965], [5.252, 2.337, 24.005], [6.694, 9.337, 22.478], [8.879, 1.478, 16.719], [5.58, 7.587, 22.187], [9.356, 4.087, 23.582], [8.061, 9.34, 23.953], [8.076, 7.688, 19.575], [2.853, 4.088, 21.994], [10.503, 5.838, 24.003], [0.878, 8.811, 16.559], [0.132, 4.101, 17.838], [9.896, 10.15, 13.527], [2.18, 5.646, 12.348], [8.556, 5.619, 12.533], [8.337, 9.118, 16.566], [8.353, 6.084, 16.439], [8.003, 10.37, 15.441], [7.25, 8.678, 17.853], [2.409, 10.258, 16.177], [9.832, 7.457, 18.446], [5.676, 3.85, 14.334], [4.06, 9.391, 20.002], [9.954, 5.375, 16.729], [1.544, 6.493, 15.177], [4.183, 9.469, 16.819], [10.446, 1.882, 10.597], [7.72, 5.142, 15.171], [2.685, 6.15, 13.948], [1.112, 2.588, 14.349], [10.144, 1.184, 15.026], [3.565, 7.664, 13.68]]}, "run_times": ["melt and quench of 2 cells with the learned potential PET-MAD, 64 runs (166 atoms): 2,166 to 7,622 s each on 4 vCPUs (AMD EPYC, Intel Xeon).", "r²SCAN relaxation, 128 runs (166 atoms): 136 to 1,329 s each on 16 vCPUs (AMD EPYC, Intel Xeon).", "HSE06 single point, 4 runs (166 atoms): 404 to 640 s each on 16 vCPUs (AMD EPYC, Intel Xeon)."]}